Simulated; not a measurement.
{"formula": "KSb4F13", "space_group": "I-4", "property": "electric field gradients and quadrupole couplings", "method": {"name": "r²SCAN", "program": "dft", "known_error": "In our tests on 74 crystals, 83 quadrupole couplings of various elements lay typically 10% from the measured ones, and within 25% four times in five, though small ones can be far off."}, "notes": ["The gradients are for atoms at rest. Vzz is the tensor's principal value of largest size. A coupling is the size of eQVzz/h, for the isotope's tabulated quadrupole moment Q (Stone, IAEA, INDC(NDS)-0833, 2021). A site's number counts its element's sites in the structure's order.", "Spin–orbit coupling is left out, which can move the gradients at and beside Sb. In our tests it moved some heavy elements' by next to nothing, and Bi's in Bi₂Se₃ by over half.", "The remaining notes are on the crystal's structure and ground state.", "The gap of a halide in r²SCAN is typically 25 to 35% too narrow, by our tests."], "structure": {"cell": {"a": 9.551, "c": 6.371}, "sites": [["K", "2a", 0, 0, 0], ["Sb", "8g", 0.0241, 0.2979, 0.497], ["F", "2c", 0, 0.5, 0.25], ["F", "8g", 0.0709, 0.8501, 0.6633], ["F", "8g", 0.0846, 0.3675, 0.9032], ["F", "8g", 0.0959, 0.7701, 0.2713]], "relaxed_in": "r²SCAN", "starting_structure": "a calculated one from the Materials Project"}, "values": {"sites": {"K": {"Vzz_1e21_V_per_m2": -2.63, "asymmetry": 0.0, "isotope": "39K", "quadrupole_coupling_size_MHz": 3.84, "highest_NQR_line_MHz": 1.92}, "Sb": {"Vzz_1e21_V_per_m2": -36.6, "asymmetry": 0.11, "Vzz_axis": "at right angles to c", "isotope": "121Sb", "quadrupole_coupling_size_MHz": 481, "highest_NQR_line_MHz": 144}, "F1": {"Vzz_1e21_V_per_m2": 1.01, "asymmetry": 0.0}, "F2": {"Vzz_1e21_V_per_m2": 10.7, "asymmetry": 0.25}, "F3": {"Vzz_1e21_V_per_m2": 11.4, "asymmetry": 0.09}, "F4": {"Vzz_1e21_V_per_m2": 11.6, "asymmetry": 0.07}}}, "ground_state": {"method": "r²SCAN", "program": "dft", "energy_above_hull_meV_per_atom": 0, "magnetic_order": "none"}, "notes_on_the_results": {"notes": ["Among the atoms of Sb, Vzz lies along 4 different directions.", "By Löwdin's projections, Sb's p orbital along the axis of Vzz holds 0.65 electrons, and the two across it 0.41 each on average. These counts move charge from anions to cations, so they compare only between sites with like neighbours, and to about 0.03 electron. In our tests such counts followed large changes of a gradient, but not always those of about 10%."]}, "run_times": {"this_property": ["r²SCAN single point with electric field gradients (18 atoms, 160 k-points): 27 s on 4 vCPUs (AMD EPYC).", "r²SCAN single point (18 atoms, 160 k-points): 30 s on 4 vCPUs (AMD EPYC).", "Together these used 3.8 vCPU-minutes."]}}